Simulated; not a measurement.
{"formula": "V4SiTe8", "space_group": "F-43m", "property": "Bader charges", "method": {"name": "r²SCAN+rVV10, with Bader's analysis of the density", "program": "our DFT code", "known_error": "In our tests on over 100 crystals, our DFT code's and VASP's mean charges of an element differed by 0.01 e in the median, and by about 0.3 e at most, in perchlorates, where our DFT code's match a calculation with all the electrons."}, "notes": ["Sites are numbered by element in the order of the structure's list, and are given only where an element's atoms differ by 0.05 e or more.", "A Bader charge is not an oxidation state: in a salt it's usually smaller, and in an alloy it also counts how the atoms share the space.", "Our own script averages the atoms' charges, and gives any maximum of the density on a bond between two like atoms of a non-metal or metalloid to those atoms.", "Electrons between the atoms, as in an electride, count as an atom's unless the density has a maximum there.", "The values leave out spin–orbit coupling.", "The remaining notes are on the crystal's structure and ground state.", "r²SCAN+rVV10 can give a metal moments that are too large, or that the real one lacks, and can choose the wrong order."], "values": {"mean_charges_e": {"V": 1.13, "Si": 0.62, "Te": -0.64}, "charges_of_unlike_sites_e": {"Te1": -0.58, "Te2": -0.7}, "mean_basin_volumes_Å3": {"V": 11.9, "Si": 19.1, "Te": 33.9}}, "structure": {"cell": {"a": 11.057}, "sites": [["V", "16e", 0.3916, 0.3916, 0.3916], ["Si", "4a", 0, 0, 0], ["Te", "16e", 0.1356, 0.1356, 0.1356], ["Te", "16e", 0.6307, 0.6307, 0.6307]], "relaxed_in": "r²SCAN+rVV10", "starting_structure": "a calculated one, made by putting other elements into a structure from the Materials Project or the Crystallography Open Database and relaxing it with the learned potential PET-OMat"}, "ground_state": {"method": "r²SCAN+rVV10", "program": "our DFT code", "energy_above_hull_meV_per_atom": 71, "magnetic_order": "ferromagnetic"}, "run_times": {"this_property": ["Our DFT code, r²SCAN+rVV10 single point with Bader charges (13 atoms, 8×8×8 k-mesh, spin-polarised): 47 s on 16 vCPUs (AMD EPYC)."]}}